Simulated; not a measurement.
{"formula": "HfIr2", "space_group": "C2/m", "property": "relaxed structure and formation energy", "method": {"name": "r²SCAN", "program": "dft", "known_error": "On alloys and other crystals with few anions or none in our tests, it missed measured formation enthalpies by 0.05 eV per atom and volumes by 1.5% on average. Its competing phases and elements may have used any of our builds. Put on one zero, their energies agreed within 0.13 meV per atom in nine of ten, but about one magnetic run in fifty ended in another state."}, "notes": ["A learned potential took the relaxation's first steps, and DFT finished it. No distortion of lower symmetry was looked for, except any that an order of spins or orbitals brings, so the crystal may be unstable against one.", "The values with spin–orbit coupling rest on a further run, with no atom moved. All the others leave it out.", "The hull is built from a list of measured and predicted phases of these elements, in the same method. Most of those were relaxed by a learned potential and then loosely by DFT, which in a few left the potential's cell as it was.", "In our tests the cohesive energies of 22 transition metals missed by 0.4 eV per atom on average, and a compound carries its elements' errors in proportion.", "The states at the Fermi level are averaged over about 0.1 eV.", "A label such as Ir1 counts that element's sites, in the structure's order.", "The formation energy is relative to hcp Hf and fcc Ir."], "values": {"formation_energy_eV_per_atom": -0.86, "energy_above_hull_meV_per_atom": 63, "cohesive_energy_eV_per_atom": 7.73, "band_gap_eV": 0.0, "states_at_fermi_level_per_eV_per_atom": 0.39, "unenhanced_sommerfeld_coefficient_mJ_per_K2_per_mol_of_atoms": 0.93, "density_g_per_cm3": 19.44, "volume_Å3_per_atom": 16.03, "magnetic_order": "none", "formation_energy_with_spin_orbit_eV_per_atom": -0.859, "band_gap_with_spin_orbit_eV": 0.0, "states_at_fermi_level_with_spin_orbit_per_eV_per_atom": 0.41, "dimensions_of_bonding": 3, "is_polar": false, "nearest_neighbours_Å": {"Hf–Ir": 2.75, "Ir–Ir": 2.76}, "neighbours": {"Hf": "10 Ir at 2.75 to 3.03 Å and 2 Hf at 3.13 Å [cuboctahedron]", "Ir1": "6 Hf (4 at 2.75 and 2 at 3.03 Å) and 6 Ir (2 at 2.78 and 4 at 2.91 Å) [cuboctahedron]", "Ir2": "8 Ir (2 at 2.76, 2 at 2.78 and 4 at 2.87 Å) and 4 Hf at 2.76 Å [cuboctahedron]", "Ir3": "7 Ir at 2.76 to 2.91 Å and 5 Hf (2 at 2.76, 2 at 2.81 and 1 at 2.83 Å) [cuboctahedron]"}, "lowest_mixture_of_other_formulas": [{"formula": "HfIr3", "space_group": "Pm-3m", "share_of_atoms": 0.667, "formation_energy_eV_per_atom": -0.848, "structure_is_from": "the Materials Project"}, {"formula": "HfIr", "space_group": "Cmcm", "share_of_atoms": 0.333, "formation_energy_eV_per_atom": -1.053, "structure_is_by_analogy": true}], "energy_above_that_mixture_meV_per_atom": 56}, "structure": {"cell": {"a": 8.858, "b": 4.049, "c": 5.564, "beta": 105.4}, "sites": [["Hf", "4i", 0.3544, 0, 0.1865], ["Ir", "2a", 0, 0, 0], ["Ir", "2c", 0, 0, 0.5], ["Ir", "4i", 0.3223, 0, 0.667]], "relaxed_in": "r²SCAN", "before_relaxation": {"source": "a calculated one from the Alexandria database", "space_group": "C2/m", "cell": {"a": 8.912, "b": 4.065, "c": 5.597, "beta": 105.44}, "sites": [["Hf", "4i", 0.3543, 0, 0.1869], ["Ir", "2a", 0, 0, 0], ["Ir", "2c", 0, 0, 0.5], ["Ir", "4i", 0.3227, 0, 0.6682]]}}, "notes_on_the_results": {"notes": ["The crystal lies 63 meV per atom above another structure of this formula, one from OQMD in space group I4_1/amd. That structure has a formation energy of −0.923 eV per atom and 16.0 Å³ per atom, and is listed with 12 atoms in its primitive cell. On its own mesh of k-points, that structure's gap is zero in r²SCAN.", "No lower state came from starting with parallel spins."]}, "run_times": {"relaxation_and_ground_state": ["The learned potential PET-MAD, first guess at the structure, which DFT may not use (6 atoms): 8 s on 4 vCPUs (AMD EPYC).", "r²SCAN single point, 5 runs (6 atoms): from 6 s (360 k-points, light settings) to 22 s (972 k-points) on 4 vCPUs (AMD EPYC), summing to 61 s.", "r²SCAN relaxation (6 atoms, 450 k-points, 6 steps): 6 s on 16 vCPUs (AMD EPYC).", "r²SCAN single point with band energies (6 atoms, 480 k-points, bands at 596 k-points): 17 s on 16 vCPUs (Intel Xeon).", "r²SCAN single point with density of states (6 atoms, 245 k-points, 1,960-point k-mesh for the density of states): 8 s on 16 vCPUs (AMD EPYC).", "r²SCAN+SOC single point with density of states (6 atoms, 245 k-points, 1,960-point k-mesh for the density of states): 24 s on 16 vCPUs (AMD EPYC).", "Together these used 19 vCPU-minutes."]}}